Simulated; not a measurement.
{"formula": "Ni2ZrAl", "space_group": "Fm-3m", "property": "optical response and colour of a metal", "method": {"name": "r²SCAN", "program": "dft", "known_error": "In our tests on 21 metals, its reflectance near 633 nm missed the measured one by 4 percentage points in the median, but by 19 to 28 in copper, TiN and AuAl₂, and in an earlier test by 38 in VN."}, "notes": ["The spectrum is that of independent particles, without local fields or spin–orbit coupling. The free electrons' damping isn't calculated, but taken as 0.1 eV. The transitions between bands are smeared by 0.1 eV, and their lifetimes, which would smooth peaks and dips, are left out.", "A reflectance is a flat surface's at normal incidence, and the colour is that of its mirror reflection in daylight. They and ε are means over polarisations. The film is free-standing and has that mean ε, and the sunlight is AM1.5G. The sphere is far smaller than the wavelength, and a value for a range is a mean over photon energy. The dip is the lowest clear local minimum from 390 to 750 nm, and its place is only rough.", "The lowest plasmon is taken as the first energy at which ε₁ rises through zero with an ε₂ under 2, or under 5 if that zero is sharp. The strongest peak of energy loss can lie far higher. Over 8 eV ε₁ often grazes zero, so the plasmon can be many eV wide, and another zero could have counted. Its energy hasn't been tested against measurement.", "The remaining notes are on the crystal's structure and ground state.", "A real form can lie above another if it is made at high pressure or temperature. DFT can also misrank two forms, as r²SCAN puts rutile above anatase, and hcp Co above bcc."], "caution": "The crystal's structure or ground state is in some doubt; see the notes after the results.", "structure": {"cell": {"a": 6.083}, "sites": [["Ni", "8c", 0.25, 0.25, 0.25], ["Zr", "4a", 0, 0, 0], ["Al", "4b", 0.5, 0.5, 0.5]], "relaxed_in": "r²SCAN", "starting_structure": "a calculated one from the Materials Project"}, "values": {"unscreened_plasma_energy_of_free_electrons_eV": 4.53, "lowest_plasmon_eV": 15.81, "interband_onset_eV": null, "reflectance_percent": {"450 nm": 45, "550 nm": 46, "633 nm": 41, "650 nm": 38}, "permittivity_at_633_nm": {"ε1": 12, "ε2": 12}, "dip_in_reflectance": {"wavelength_nm": 700, "reflectance_percent": 32}, "interband_ε2": {"0.5 eV": 58, "0.75 eV": 42, "1 eV": 19, "1.25 eV": 10, "1.5 eV": 8.7, "2 eV": 14, "3 eV": 15, "5 eV": 13}, "colour_CIELAB": {"L*": 73, "a*": -1, "b*": 0, "C*": 1}, "sunlight_absorbed_by_an_opaque_piece_percent": 47, "daylight_through_a_10_nm_film_percent": 28, "absorption_of_a_small_sphere_in_water_um2_per_um3": {"400 to 700 nm": 12, "700 to 1350 nm": 10}, "mean_interband_ε2_from_800_to_2500_nm": 26}, "ground_state": {"method": "r²SCAN", "program": "dft", "energy_above_hull_meV_per_atom": 31, "magnetic_order": "none"}, "notes_on_the_results": {"notes": ["The mean ε₁ first rises through zero at 1.52 eV, but with an ε₂ of 9.3 that is too damped to count as a plasmon. The lowest zero that is sharp, or has little loss, is the plasmon at 15.81 eV.", "Up to 8 eV, the mean ε₂ of the transitions between bands has local peaks of 17 at 2.2 eV and 17 at 4.3 eV. It is already over 1 at 0.3 eV, the lowest energy that is looked at, so no onset is given. A clear window, in which it stays under 1 just above the plasmon, is looked for only where the plasmon lies under 5 eV.", "Between 0.5 and 5 eV, a small sphere of it in water absorbs with its most prominent peak at 1.44 eV, where its cross-section for each volume is 16 μm² per μm³ and ε is −2.3 + 9.4i. By 5 eV that cross-section has risen further, to 41. The sphere's plasmon needs ε₁ near −3.5 and a small ε₂.", "The remaining notes are on the crystal's structure and ground state.", "The crystal lies 31 meV per atom above another structure of this formula, one from OQMD in space group P6_3/mmc."]}, "run_times": {"this_property": ["r²SCAN single point with independent-particle optics (4 atoms, 1,024 k-points, 34 empty bands): 47 s on 4 vCPUs (AMD EPYC)."]}}